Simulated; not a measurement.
{"formula": "Pa2CCl2", "space_group": "R-3m", "property": "band gap", "method": {"name": "HSE06, without phonons or spin–orbit coupling, but for the values that name the coupling", "program": "dft", "known_error": "In our tests HSE06 closed several narrow gaps, of up to 0.3 eV, and an optical one of 0.75 eV. A zero can also be false where the real crystal has a lower symmetry."}, "notes": ["The calculation keeps the crystal's symmetry, so it could miss a gap that needs orbitals or charges to order, or atoms to pair.", "The remaining notes are on the crystal's structure and ground state.", "Few compounds of Pa have been made, so a missing competing phase is likelier than usual.", "DFT can miss strong correlation in the 5f bands of protactinium, so the real states at the Fermi level may be quite different."], "values": {"band_gap_eV": 0.0, "band_gap_with_spin_orbit_eV": 0.0}, "structure": {"cell": {"a": 3.61, "c": 28.467}, "sites": [["Pa", "6c", 0, 0, 0.381], ["C", "3a", 0, 0, 0], ["Cl", "6c", 0, 0, 0.2181]], "relaxed_in": "r²SCAN+rVV10", "starting_structure": "a calculated one from the Alexandria database"}, "ground_state": {"method": "r²SCAN+rVV10", "program": "dft", "energy_above_hull_meV_per_atom": 0, "band_gap_eV": 0.0, "band_gap_with_spin_orbit_eV": 0.0, "magnetic_order": "none"}, "notes_on_the_results": {"notes": ["When HSE06 is made self-consistent with spin–orbit coupling, there is still no gap."]}, "run_times": {"this_property": ["HSE06 single point with band energies (5 atoms, 169 k-points, bands at 8 k-points): 1.7 min on 16 vCPUs (AMD EPYC).", "HSE06 single point (5 atoms, 169 k-points): 26 s on 16 vCPUs (AMD EPYC).", "r²SCAN+SOC single point with band energies (5 atoms, 338 k-points, with a search for the band edges over many further k-points): 8 s on 16 vCPUs (AMD EPYC).", "HSE06+SOC single point with band energies (5 atoms, 169 k-points, bands at 4 k-points): 4.8 min on 16 vCPUs (AMD EPYC).", "r²SCAN single point, 2 runs (5 atoms): 4 s (100 k-points) and 10 s (1,024 k-points) on 4 vCPUs (AMD EPYC).", "r²SCAN single point with band energies (5 atoms, 512 k-points, bands at 267 k-points): 17 s on 4 vCPUs (AMD EPYC).", "Together these used 1.9 vCPU-hours."]}}